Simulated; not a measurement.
{"formula": "Ag2CuSnS4", "space_group": "I-4", "property": "plasma frequency and Fermi velocity", "method": {"name": "r²SCAN", "program": "The DFT code and BoltzTraP2 26.3.1", "known_error": "In our tests on 28 metals, its plasma frequencies missed the measured ones by 13% in the median and were mostly too high, most of all in the magnets Fe and FeSn, at 1.7 and 2.6 times the measured."}, "notes": ["BoltzTraP2 interpolated the bands from 168 irreducible k-points. The sums over the Fermi surface are at 300 K, without spin–orbit coupling. The plasma frequency is Drude's, unscreened. All electrons are taken to have one mean free path λ, which isn't calculated. Correlations that make electrons heavier are left out."], "values": {"plasma_frequency_eV": 2.45, "rms_fermi_velocity_1e5_m_per_s": 2.8, "resistivity_times_mean_free_path_1e-16_ohm_m2": 24.9, "lowest_plasma_frequency_eV": 2.4, "highest_plasma_frequency_eV": 2.47, "resistivity_times_mean_free_path_along_best_axis_1e-16_ohm_m2": 24.3, "resistivity_times_mean_free_path_along_worst_axis_1e-16_ohm_m2": 26.3}, "structure": {"cell": {"a": 5.699, "c": 10.922}, "sites": [["Ag", "2a", 0, 0, 0], ["Ag", "2c", 0, 0.5, 0.25], ["Cu", "2b", 0, 0, 0.5], ["Sn", "2d", 0, 0.5, 0.75], ["S", "8g", 0.2245, 0.2385, 0.6188]], "relaxed_in": "r²SCAN", "starting_structure": "a calculated one from the Alexandria database"}, "ground_state": {"method": "r²SCAN", "program": "dft", "energy_above_hull_meV_per_atom": 18, "magnetic_order": "none"}, "notes_on_the_results": {"notes": ["The plasma frequency is 2.47 eV in the ab plane and 2.40 along c, with a root mean square of 2.45. On their own k-mesh, these sums have 0.65 states per eV and atom at the Fermi level.", "The resistivity times λ is 24.3 × 10⁻¹⁶ Ω m² in the ab plane and 26.3 along c, with a harmonic mean of 24.9."]}, "run_times": {"this_property": ["r²SCAN single point with band energies (8 atoms, 245 k-points, bands at 67 k-points): 20 s on 4 vCPUs (AMD EPYC).", "r²SCAN single point with band energies, 2 runs (8 atoms, 245 k-points): 14 s (bands at 168 k-points) and 18 s (bands at 320 k-points) on 16 vCPUs (AMD EPYC).", "BoltzTraP2, band interpolation and Boltzmann transport, 2 runs (8 atoms): 3 s (3 bands, 67 irreducible k-points) and 3 s (4 bands, 168 irreducible k-points) on 4 vCPUs (Intel Xeon).", "Together these used 10 vCPU-minutes."]}}